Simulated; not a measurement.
{"formula": "YRh4Ge6", "space_group": "I-42m", "property": "electric field gradients and quadrupole couplings", "method": {"name": "r²SCAN", "program": "dft", "known_error": "In our tests on 74 crystals, 83 quadrupole couplings of various elements lay typically 10% from the measured ones, and within 25% four times in five, though small ones can be far off."}, "notes": ["The gradients are for atoms at rest. Vzz is the tensor's principal value of largest size. A coupling is the size of eQVzz/h, for the isotope's tabulated quadrupole moment Q (Stone, IAEA, INDC(NDS)-0833, 2021). A site's number counts its element's sites in the structure's order."], "caution": "Some of these results are doubtful; see the notes after them.", "structure": {"cell": {"a": 6.549, "c": 8.954}, "sites": [["Y", "2a", 0, 0, 0], ["Rh", "8i", 0.1828, 0.1828, 0.412], ["Ge", "4c", 0, 0.5, 0], ["Ge", "8i", 0.1709, 0.1709, 0.6946]], "relaxed_in": "r²SCAN", "starting_structure": "a calculated one from the Alexandria database"}, "values": {"sites": {"Y": {"Vzz_1e21_V_per_m2": 11.1, "asymmetry": 0.0}, "Rh": {"Vzz_1e21_V_per_m2": -4.27, "asymmetry": 0.44}, "Ge1": {"Vzz_1e21_V_per_m2": 18.2, "asymmetry": 0.2, "Vzz_axis": "along c", "isotope": "73Ge", "quadrupole_coupling_size_MHz": 86.2, "highest_NQR_line_MHz": 14.3}, "Ge2": {"Vzz_1e21_V_per_m2": -15.4, "asymmetry": 0.06, "Vzz_axis": "towards a neighbouring Rh", "isotope": "73Ge", "quadrupole_coupling_size_MHz": 72.8, "highest_NQR_line_MHz": 12.1}}}, "ground_state": {"method": "r²SCAN", "program": "dft", "energy_above_hull_meV_per_atom": 33, "magnetic_order": "none"}, "notes_on_the_results": {"notes": ["By Löwdin's projections, Ge1's p orbital along the axis of Vzz holds 0.68 electrons, and the two across it 1.01 each on average; Ge2's p orbital along the axis of Vzz holds 1.03 electrons, and the two across it 0.83 each on average. These counts move charge from anions to cations, so they compare only between sites with like neighbours, and to about 0.03 electron. In our tests such counts followed large changes of a gradient, but not always those of about 10%.", "At Y and Rh, a coarser mesh of k-points may change the gradient by up to a quarter, or by 0.04 × 10²¹ V/m² where it is small."]}, "run_times": {"this_property": ["r²SCAN single point with electric field gradients (11 atoms, 10×10×10 k-mesh): 16 s on 16 vCPUs (AMD EPYC).", "r²SCAN single point with electric field gradients (11 atoms, 8×8×8 k-mesh): 26 s on 4 vCPUs (AMD EPYC).", "r²SCAN single point (11 atoms, 8×8×8 k-mesh): 50 s on 4 vCPUs (AMD EPYC).", "Together these used 9.3 vCPU-minutes."]}}